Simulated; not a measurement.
{"formula": "Y0.208In1.792O3", "space_group": "Ia-3", "property": "random alloy", "of": {"alloy": "(Y1-xInx)2O3", "x": 0.896}, "method": {"name": "r²SCAN on a special quasirandom cell of 120 atoms, at 0 K and without the entropy of mixing; the gap is HSE06's without spin–orbit coupling, self-consistent on one k-point, plus what a dense mesh adds in the end members, and with degenerate band edges averaged", "program": "The DFT code, and icet 4.0 for the arrangement", "known_error": "In our tests on 31 oxides and halides of Zn, Cd, Ga, In, Ge, Sn or Sb, HSE06's gap was nearly always narrower than the measured one, by 0.55 eV on average; in 15 alloys, mostly of tetrahedral semiconductors, its bowing was 0.2 eV off on average."}, "notes": ["In our tests two codes' mixing energies differed by up to 1.3 meV per atom, which here would be 0.03 eV in the interaction parameter.", "The distances are means over each shared site's 6 nearest atoms.", "Y is spread evenly over 2 kinds of site, though real atoms may prefer one.", "Our list of phases has no other structure of this formula, so none was compared."], "values": {"band_gap_eV": 2.88, "band_gap_with_spin_orbit_eV": 2.88, "gap_type": "direct", "valence_top_at": "Γ", "conduction_bottom_at": "Γ", "bowing_at_this_x_eV": 0.49, "end_members_gaps_in_this_structure_eV": {"Y2O3": 5.65, "In2O3": 2.6}, "mixing_energy_meV_per_atom": 12.2, "interaction_parameter_eV_per_shared_site": 0.326, "formation_energy_eV_per_atom": -2.049, "density_g_per_cm3": 6.8, "volume_Å3_per_atom": 13.3, "volume_above_vegards_law_percent": 0.1, "mean_nearest_neighbour_distances_Å": {"Y–O": 2.26, "In–O": 2.19}}, "structure": {"cell": {"a": 10.208}, "sites": [[{"Y": 0.104, "In": 0.896}, "8a", 0, 0, 0], [{"Y": 0.104, "In": 0.896}, "24d", 0.2837, 0, 0.25], ["O", "48e", 0.0956, 0.1405, 0.6316]], "relaxed_in": "r²SCAN", "starting_structure": "one between the relaxed Y2O3 and In2O3, both begun in the structure of Y2O3, which is a measured one from the Crystallography Open Database"}, "ground_state": {"method": "r²SCAN", "program": "dft", "energy_above_hull_meV_per_atom": 12}, "notes_on_the_results": {"notes": ["The structure is the supercell's average, in Y2O3's symmetry, and the atoms lie up to 0.10 Å from its sites. A learned potential took the relaxation's first steps, and DFT finished it.", "The formation energy is relative to tetragonal In, hcp Y (ferromagnetic in r²SCAN, unlike the real metal; the moments lower it by about 40 meV per atom) and O₂ molecules."]}, "run_times": {"this_property": ["The learned potential PET-MAD, first guess at the structure, which DFT may not use, 2 runs (40 atoms): 11 to 13 s each on 4 vCPUs.", "r²SCAN single point, 6 runs (40 atoms): from 15 s (4×4×4 k-mesh) to 59 s (3×3×3 k-mesh, spin-polarised) on 4 vCPUs, summing to 3.6 min.", "r²SCAN single point (40 atoms, 5×5×5 k-mesh): 11 s on 16 vCPUs (Intel Xeon).", "r²SCAN relaxation, 5 runs: from 9 s (40 atoms, 3×3×3 k-mesh, 2 steps) to 8.3 min (120 atoms, 2×2×2 k-mesh, 4 steps) on 16 vCPUs, summing to 10 min.", "r²SCAN single point with band energies, 2 runs (40 atoms, 3×3×3 k-mesh): 2 s (bands at 12 k-points) and 3 s (bands at 26 k-points) on one H100 GPU.", "r²SCAN single point with band energies, 2 runs: 28 s (40 atoms, 3×3×3 k-mesh, bands at 25 k-points) and 4.5 min (120 atoms, 1 k-point, bands at 14 k-points) on 16 vCPUs.", "r²SCAN single point with band energies, 3 runs (40 atoms): from 17 s (3 k-points, bands at 3 k-points) to 22 s (3×3×3 k-mesh, bands at 2 k-points) on 4 vCPUs (Intel Xeon), summing to 57 s.", "The learned potential PET-MAD, relaxations of the shaken end members, with the choice of their supercell (120 atoms): 39 s on 4 vCPUs (Intel Xeon).", "HSE06 single point with band energies, 3 runs (40 atoms, bands at 3 k-points): from 2.3 min (3 k-points) to 2.9 min (2×2×2 k-mesh) on 16 vCPUs, summing to 7.9 min.", "HSE06 single point with band energies (40 atoms, 3×3×3 k-mesh, bands at 3 k-points): 1.8 min on 32 vCPUs (AMD EPYC).", "icet and the learned potential PET-MAD, search for a special quasirandom structure, and its relaxation to start DFT from (120 atoms): 40 s on 4 vCPUs (Intel Xeon).", "r²SCAN+SOC single point with band energies, 2 runs (40 atoms, 3 k-points, bands at 3 k-points): 96 s to 1.8 min each on 16 vCPUs.", "HSE06 single point with unfolded bands (120 atoms, 1 k-point, bands at 3 k-points): 29 min on 16 vCPUs (AMD EPYC).", "Together these used 16 vCPU-hours and 5 s of an H100.", "Its runs, timed or not, include those on its pure end members."]}}